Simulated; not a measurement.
{"material": "amorphous SiO₂/largely crystalline HfO₂ with an oxide layer of 50% Mg and 50% Nb", "family": "dipole layers between amorphous silica and largely crystalline hafnia", "design": {"dopant": "Nb", "codopant": "Mg", "share": 50}, "added_cations_1e14_per_cm2": {"Mg": 3.63, "Nb": 3.63}, "method": "Learned potentials made this structure. NEP89 quenched the two films, and PET-MAD relaxed them, and then, with every mass set to 25 u, melted the middle of the stack at 5000 K, held it at 3200 K for 4.5 ps, cooled it to 1400 K in 9 ps and then to 100 K, and relaxed it. r²SCAN at 500 eV (PAW, Γ point, dipole correction) then relaxed it for up to 12 steps, towards 0.12 eV/Å. Atoms tagged 0 stayed where the potentials put them, and those tagged 2 moved as one body. The undoped stacks' and crystalline oxides' values were calculated beforehand in the DFT code, with the same PAW files. A threshold shift is the vacuum step of a blank, which is the same stack with a layer of HfO₂, less this stack's.", "check_against_measurements": "This method missed its check: for six elements, differences between mean shifts were 0.32 V off, where 0.25 was allowed and predicting no change gives 0.44. That supports a large change's direction, and not its size. The other quantities are unchecked. No measured shift was compared for Nb.", "limits": "There is no silicon channel, gate metal or fixed charge, and the layer was put at the interface by hand. The potentials have no explicit long-range electrostatics. PET-MAD's energies favour large dipoles more than r²SCAN's do, so it probably exaggerates differences between layers. The slab's free faces can set its gap. The melt's height is fixed by an assumed volume for each oxide, which the added thickness mostly repeats.", "note": "This is one small glass. Its step scatters from glass to glass by 0.6 to 1.2 V, depending on the layer, so only the mean of many is a prediction. A state's shares are as the DFT code divides it among the atoms, and another division would give other shares.", "zero_of_the_shifts": "The blank only adds HfO₂ to HfO₂, which should shift nothing, yet its vacuum step lies 0.26 ± 0.05 V from that of the stack with no layer, for an unknown cause. So the zero of these shifts is unsure by about that much, and those from the blank were mostly more negative than the measured ones. This layer's mean shift is negative from the blank and positive from the stack with no layer, so the calculation doesn't show which way it moves a threshold.", "threshold_shift_of_all_cells_V": {"mean": -0.062, "standard_error": 0.082, "cells": 128, "mean_from_the_stack_with_no_layer": 0.203}, "r2SCAN": {"vacuum_step_hafnia_less_silica_eV": -1.734, "slab_gap_eV": 3.706, "highest_filled_state_shares": {"Si": 0.0, "O": 0.95, "Hf": 0.04, "Nb": 0.0, "Mg": 0.01}, "lowest_empty_state_shares": {"Si": 0.0, "O": 0.32, "Hf": 0.06, "Nb": 0.61, "Mg": 0.0}, "threshold_shift_V": 0.208, "largest_force_left_eV_per_angstrom": 0.733, "dopants": {"Mg": {"effective_coordination_number": 4.52, "oxygen_bond_angstrom": 2.001, "share_of_its_oxygens_on_Si": 0.31, "share_of_its_oxygens_on_Hf": 0.5}, "Nb": {"effective_coordination_number": 4.37, "oxygen_bond_angstrom": 1.882, "share_of_its_oxygens_on_Si": 0.25, "share_of_its_oxygens_on_Hf": 0.44}}, "Si_O_Si_bridges": 44, "oxygens_on_one_Si": 9, "O_O_bonds": 0}, "structure_from_the_learned_potentials": {"cell_angstrom": [10.5, 10.5, 29.0], "elements": "Si Si O O Si O Si O Si Si O O O O O O Si O O Si O O Si O O O O O Si O O O O Si O O Si Si O O Si O Si Si O O Si Si O O O O O O Si O O O O O O O Si O O Si O Si Si O O Si O O O Hf Hf O Hf Hf O Hf Hf O O O O O O Hf O O O O O O O O O Hf Hf O O O Hf Hf O O O Hf O O O O Hf O Hf O O Hf Hf O Hf Hf Hf Hf O O O O O Hf O Hf O O O O O Hf O O O Hf O Nb Nb O O O O O O O Mg O O Nb O O O Nb Mg O Mg Mg", "tags": "1010111100011110001000011011000000011001111000111010100111000110000100011122122211121221221112212221211211121222212111221211212111222211212111221111111111111111111111", "positions_angstrom": [[1.32, 5.516, 13.342], [3.743, 7.962, 6.217], [0.318, 5.166, 12.162], [6.683, 7.696, 8.112], [9.698, 4.928, 10.993], [1.294, 7.89, 9.525], [8.174, 9.666, 10.921], [2.693, 5.606, 9.221], [7.82, 4.75, 7.27], [2.595, 2.684, 7.546], [5.491, 1.182, 6.383], [4.526, 0.494, 13.536], [5.387, 4.676, 12.942], [6.395, 2.142, 12.544], [6.879, 9.814, 9.915], [7.615, 5.301, 8.788], [2.109, 6.927, 8.526], [10.08, 1.79, 8.382], [6.328, 6.739, 10.603], [6.416, 6.373, 8.996], [4.412, 10.348, 8.345], [3.906, 3.559, 7.865], [4.159, 0.345, 6.809], [8.521, 0.583, 11.633], [7.829, 8.437, 11.925], [9.396, 4.462, 7.106], [3.794, 2.593, 12.286], [4.827, 0.582, 10.904], [6.806, 7.455, 6.5], [1.114, 6.364, 7.394], [6.284, 1.548, 8.879], [2.072, 2.208, 8.982], [2.573, 7.153, 5.364], [4.028, 4.717, 8.986], [5.128, 5.672, 8.333], [0.05, 4.014, 9.815], [10.158, 7.862, 9.577], [6.64, 1.864, 7.314], [7.368, 5.939, 6.244], [2.814, 4.999, 12.882], [0.484, 1.465, 14.61], [0.655, 4.974, 14.758], [9.538, 1.831, 11.853], [9.496, 8.738, 6.572], [3.752, 9.564, 5.917], [1.523, 3.654, 6.873], [4.998, 1.461, 12.279], [0.526, 2.477, 9.523], [4.366, 4.337, 10.53], [0.493, 5.216, 5.177], [8.251, 5.547, 11.837], [6.892, 3.44, 7.037], [8.273, 0.049, 18.598], [9.544, 8.254, 8.133], [1.056, 6.641, 5.802], [9.746, 6.409, 10.126], [9.621, 9.162, 10.379], [0.332, 1.637, 10.894], [3.296, 7.754, 7.781], [2.926, 1.389, 6.655], [8.011, 1.134, 6.917], [10.026, 1.895, 13.403], [4.063, 4.174, 12.146], [10.473, 7.84, 5.619], [5.292, 7.533, 5.884], [9.605, 1.288, 6.888], [10.063, 10.273, 6.507], [5.569, 0.248, 9.519], [0.107, 3.94, 6.169], [7.954, 8.522, 6.03], [10.096, 2.412, 5.78], [7.305, 6.9, 11.961], [4.201, 9.944, 15.868], [7.113, 1.812, 16.555], [1.872, 3.95, 22.006], [8.591, 0.448, 23.388], [7.08, 1.982, 18.521], [4.59, 7.454, 21.813], [3.344, 0.451, 23.398], [6.005, 2.2, 22.288], [3.001, 4.082, 18.109], [1.822, 5.682, 18.625], [1.788, 2.301, 18.135], [9.842, 3.953, 21.802], [0.582, 2.324, 20.086], [9.841, 0.451, 21.806], [4.64, 2.204, 23.764], [8.486, 5.544, 19.752], [4.59, 0.454, 21.81], [0.758, 5.701, 22.288], [0.452, 4.096, 17.978], [5.334, 8.029, 17.816], [5.863, 3.744, 18.043], [9.839, 7.452, 21.803], [1.871, 7.452, 22.008], [5.698, 9.12, 20.2], [9.889, 2.203, 23.762], [7.449, 9.202, 23.812], [7.448, 5.696, 23.817], [7.234, 5.548, 18.059], [6.005, 9.201, 22.29], [2.96, 1.44, 16.856], [5.743, 2.222, 20.153], [2.198, 2.201, 23.823], [9.641, 7.28, 19.708], [9.898, 0.576, 19.702], [0.503, 7.288, 18.305], [2.199, 9.201, 23.822], [0.108, 9.165, 20.125], [3.343, 7.451, 23.4], [7.12, 0.45, 21.996], [4.59, 3.958, 21.812], [1.87, 0.451, 22.01], [3.177, 9.296, 19.386], [0.758, 2.2, 22.291], [3.26, 2.043, 19.562], [6.432, 3.461, 15.856], [5.728, 5.796, 19.733], [9.89, 9.197, 23.762], [8.594, 7.447, 23.389], [9.646, 3.896, 19.629], [7.447, 2.198, 23.811], [4.397, 0.344, 19.74], [4.396, 7.468, 19.653], [0.757, 9.2, 22.291], [9.713, 4.24, 15.963], [7.121, 3.951, 21.998], [3.128, 7.078, 17.974], [5.714, 0.343, 18.232], [0.777, 0.49, 18.275], [7.117, 7.448, 22.004], [3.343, 3.95, 23.399], [9.889, 5.698, 23.759], [8.593, 3.948, 23.387], [0.476, 5.607, 20.2], [7.897, 7.738, 18.709], [4.64, 5.701, 23.774], [2.064, 1.758, 14.315], [2.197, 5.701, 23.819], [4.424, 3.946, 19.573], [8.565, 2.197, 19.916], [8.338, 3.732, 17.885], [4.642, 9.203, 23.768], [6.003, 5.698, 22.295], [8.781, 5.906, 16.713], [0.755, 8.464, 14.797], [3.703, 1.275, 15.083], [8.915, 3.319, 11.559], [9.656, 7.865, 15.097], [6.857, 6.844, 13.54], [1.444, 7.18, 13.577], [0.094, 2.29, 15.959], [8.1, 3.892, 14.781], [0.476, 10.309, 14.572], [1.426, 9.086, 18.406], [4.696, 2.836, 15.168], [7.304, 8.865, 16.242], [6.954, 9.236, 17.926], [3.216, 5.706, 20.088], [1.85, 8.623, 16.363], [6.266, 5.564, 16.155], [3.837, 8.25, 16.466], [5.318, 6.005, 14.311], [4.034, 7.185, 15.078], [7.299, 3.838, 12.646], [7.846, 7.103, 15.3]]}, "structure_after_r2SCAN": {"cell_angstrom": [10.5, 10.5, 29.0], "elements": "Si Si O O Si O Si O Si Si O O O O O O Si O O Si O O Si O O O O O Si O O O O Si O O Si Si O O Si O Si Si O O Si Si O O O O O O Si O O O O O O O Si O O Si O Si Si O O Si O O O Hf Hf O Hf Hf O Hf Hf O O O O O O Hf O O O O O O O O O Hf Hf O O O Hf Hf O O O Hf O O O O Hf O Hf O O Hf Hf O Hf Hf Hf Hf O O O O O Hf O Hf O O O O O Hf O O O Hf O Nb Nb O O O O O O O Mg O O Nb O O O Nb Mg O Mg Mg", "tags": "1010111100011110001000011011000000011001111000111010100111000110000100011122122211121221221112212221211211121222212111221211212111222211212111221111111111111111111111", "positions_angstrom": [[1.109, 5.216, 13.239], [3.743, 7.962, 6.217], [0.048, 4.774, 12.147], [6.683, 7.696, 8.112], [9.575, 4.847, 10.848], [1.293, 7.894, 9.521], [8.12, 9.569, 10.871], [2.711, 5.625, 9.249], [7.82, 4.75, 7.27], [2.595, 2.684, 7.546], [5.491, 1.182, 6.383], [4.313, 0.089, 13.377], [5.192, 4.331, 12.872], [6.146, 1.983, 12.99], [6.901, 9.718, 9.787], [7.615, 5.301, 8.788], [2.109, 6.927, 8.526], [10.08, 1.79, 8.382], [6.193, 6.728, 10.559], [6.416, 6.373, 8.996], [4.412, 10.348, 8.345], [3.906, 3.559, 7.865], [4.159, 0.345, 6.809], [8.375, 0.524, 11.534], [7.746, 8.349, 11.887], [9.396, 4.462, 7.106], [3.655, 2.328, 12.177], [4.999, 0.518, 10.897], [6.806, 7.455, 6.5], [1.114, 6.364, 7.394], [6.284, 1.548, 8.879], [2.072, 2.208, 8.982], [2.573, 7.153, 5.364], [4.028, 4.717, 8.986], [5.128, 5.672, 8.333], [0.012, 3.993, 9.72], [10.163, 7.835, 9.565], [6.64, 1.864, 7.314], [7.368, 5.939, 6.244], [2.59, 4.711, 12.705], [0.143, 0.992, 14.356], [0.51, 4.672, 14.679], [9.407, 1.769, 11.695], [9.496, 8.738, 6.572], [3.752, 9.564, 5.917], [1.523, 3.654, 6.873], [4.838, 1.221, 12.336], [0.526, 2.466, 9.498], [4.305, 4.16, 10.485], [0.493, 5.216, 5.177], [8.117, 5.462, 11.654], [6.892, 3.44, 7.037], [7.71, -0.497, 17.992], [9.544, 8.254, 8.133], [1.056, 6.641, 5.802], [9.769, 6.382, 10.124], [9.605, 9.087, 10.427], [0.277, 1.608, 10.85], [3.296, 7.754, 7.781], [2.926, 1.389, 6.655], [8.011, 1.134, 6.917], [9.856, 1.852, 13.252], [3.857, 3.911, 12.036], [10.473, 7.84, 5.619], [5.292, 7.533, 5.884], [9.605, 1.288, 6.888], [10.063, 10.273, 6.507], [5.617, 0.198, 9.465], [0.107, 3.94, 6.169], [7.954, 8.522, 6.03], [10.096, 2.412, 5.78], [7.191, 6.823, 11.868], [3.886, 9.292, 15.492], [6.541, 1.339, 15.923], [1.268, 3.31, 21.474], [7.988, -0.191, 22.856], [6.496, 1.44, 17.928], [3.987, 6.815, 21.28], [2.741, -0.189, 22.865], [5.402, 1.56, 21.755], [2.423, 3.423, 17.621], [1.278, 5.061, 18.136], [1.178, 1.679, 17.675], [9.239, 3.313, 21.27], [-0.021, 1.688, 19.553], [9.238, -0.188, 21.274], [4.037, 1.564, 23.232], [7.896, 4.925, 19.28], [3.987, -0.185, 21.278], [0.155, 5.061, 21.756], [-0.108, 3.528, 17.558], [4.824, 7.332, 17.336], [5.314, 3.186, 17.695], [9.236, 6.812, 21.271], [1.268, 6.813, 21.476], [5.117, 8.527, 19.657], [9.286, 1.564, 23.23], [6.846, 8.562, 23.28], [6.845, 5.057, 23.285], [6.619, 4.841, 17.626], [5.402, 8.561, 21.758], [2.592, 0.642, 16.716], [5.154, 1.544, 19.627], [1.595, 1.561, 23.291], [9.095, 6.641, 19.167], [9.274, -0.05, 19.17], [0.012, 6.691, 17.81], [1.596, 8.562, 23.29], [-0.48, 8.544, 19.607], [2.74, 6.811, 22.867], [6.517, -0.189, 21.464], [3.987, 3.318, 21.28], [1.267, -0.189, 21.477], [2.634, 8.667, 18.814], [0.154, 1.561, 21.759], [2.64, 1.462, 19.198], [6.054, 2.868, 14.891], [5.174, 5.201, 19.305], [9.286, 8.557, 23.23], [7.991, 6.808, 22.857], [9.042, 3.28, 19.141], [6.844, 1.559, 23.279], [3.806, -0.223, 19.169], [3.838, 6.835, 19.149], [0.154, 8.56, 21.759], [9.401, 3.841, 15.628], [6.518, 3.311, 21.465], [2.599, 6.415, 17.466], [5.171, -0.228, 17.687], [0.168, -0.131, 17.769], [6.514, 6.809, 21.472], [2.74, 3.311, 22.866], [9.286, 5.058, 23.227], [7.99, 3.308, 22.855], [-0.099, 4.984, 19.689], [7.364, 7.223, 18.312], [4.037, 5.062, 23.242], [1.74, 0.914, 14.074], [1.594, 5.062, 23.286], [3.818, 3.282, 19.099], [7.945, 1.579, 19.392], [7.814, 3.112, 17.386], [4.039, 8.564, 23.236], [5.4, 5.059, 21.763], [8.384, 5.36, 16.463], [0.233, 8.119, 14.396], [3.373, 0.682, 14.958], [8.679, 3.169, 11.252], [9.254, 7.304, 14.724], [6.577, 6.614, 13.338], [1.109, 6.895, 13.256], [-0.09, 1.814, 15.744], [7.904, 3.626, 14.299], [-0.305, 9.933, 14.218], [0.847, 8.506, 17.937], [4.064, 2.386, 15.003], [6.778, 8.259, 15.814], [6.391, 8.642, 17.483], [2.645, 5.078, 19.603], [1.347, 8.212, 15.925], [5.909, 4.941, 15.669], [3.297, 7.657, 16.063], [5.04, 5.77, 14.081], [3.472, 6.6, 14.666], [7.166, 3.75, 12.369], [7.516, 6.532, 15.095]]}, "run_times": ["melt and quench of 2 cells with the learned potential PET-MAD, 64 runs (166 atoms): 3,460 to 5,289 s each on 4 vCPUs (AMD EPYC).", "r²SCAN relaxation, 128 runs (166 atoms): 103 to 1,461 s each on 16 vCPUs (AMD EPYC, Intel Xeon).", "HSE06 single point, 4 runs (166 atoms): 423 to 511 s each on 16 vCPUs (AMD EPYC)."]}